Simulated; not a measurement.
{"formula": "BiAs2S4", "space_group": "P1", "property": "lattice thermal conductivity", "of": {"temperature_K": 600}, "method": {"name": "the phonons' Boltzmann equation with three-phonon, four-phonon and isotope scattering, and wave-like tunnelling between branches, on forces from r²SCAN+rVV10", "program": "The DFT code, phono3py 4.13 and FourPhonon 1.3, with our own scripts for the force constants", "known_error": "In our tests near 300 K, some in PBEsol, crystals that were too anharmonic for this method or had imaginary modes came out at 0.3 to 4 times the measured value."}, "notes": ["Bi and As are ordered here on sites with like surroundings, over which a real sample may mix them at random. The conductivity is the ordered model's. Scattering by disorder is left out, so the disordered alloy's may be several times lower, above all where it mixes unlike masses.", "An element's sites are numbered in the order in which the structure lists them.", "Wavevectors q are in the reciprocal axes of the conventional cell.", "The vibrations are calculated without spin–orbit coupling, which can shift them with such heavy atoms.", "The remaining notes are on the crystal's structure and ground state.", "Without spin–orbit coupling, the gap in r²SCAN+rVV10 of a compound of Pb, Bi or Po can be far wider than the real one, as it is in PbTe and Bi₂Te₃.", "With spin–orbit coupling a gap in r²SCAN+rVV10 is usually too narrow, so it needn't be nearer the real one than the gap without."], "caution": "Some of these results are doubtful; see the notes after them.", "structure": {"cell": {"a": 7.033, "b": 7.358, "c": 7.817, "alpha": 98.87, "beta": 109.88, "gamma": 108.39}, "sites": [["Bi", "1a", 0, 0, 0], ["Bi", "1a", 0.2053, 0.4585, 0.7309], ["As", "1a", 0.1472, 0.7736, 0.4078], ["As", "1a", 0.626, 0.3143, 0.3332], ["As", "1a", 0.6443, 0.2437, 0.8476], ["As", "1a", 0.6498, 0.6596, 0.4596], ["S", "1a", 0.2532, 0.7986, 0.1764], ["S", "1a", 0.3595, 0.2219, 0.5792], ["S", "1a", 0.3915, 0.2979, 0.0425], ["S", "1a", 0.5547, 0.9369, 0.8821], ["S", "1a", 0.8205, 0.8031, 0.2839], ["S", "1a", 0.863, 0.1572, 0.693], ["S", "1a", 0.9212, 0.6924, 0.7318], ["S", "1a", 0.9773, 0.4051, 0.3378]], "relaxed_in": "r²SCAN+rVV10", "starting_structure": "a calculated one from the Alexandria database"}, "values": {"conductivity_W_per_m_K": null}, "ground_state": {"method": "r²SCAN+rVV10", "program": "dft", "energy_above_hull_meV_per_atom": 90, "magnetic_order": "none"}, "notes_on_the_results": {"notes": ["The conductivity isn't settled, since at 600 K the calculated widths of its phonons are on average 10.3% of their frequencies, and we trust this perturbation theory only up to 8%. The fitted force constants give no imaginary phonon.", "The solution itself came to 0.42 W/(m K), as a mean over directions. That and the figures below may be far off, and count as no values. In our tests, crystals that were too anharmonic mostly came out at 0.4 to 0.9 times their measured conductivities, but CuI at 4 times. The force constants were fitted to the forces in 296 randomly displaced supercells, with Born charges found by perturbation theory with r²SCAN.", "By direction, the solution came to 0.44 W/(m K) along a, 0.44 along b and 0.41 along c, and its principal values are 0.32, 0.38 and 0.55. The lowest lies 27° from the normal to a and c.", "The heat capacity is 1.65 MJ/(m³ K). In displacements as large as classical thermal motion's, the cubic forces are 26% of the harmonic ones. The strongest bonds set that figure, which says little of a loosely held atom. Over all the modes, most of which carry little heat, the phonons' widths are on average 10.3% of their frequencies. Four-phonon collisions make 21% of the scattering of those that carry the heat.", "Half of the heat is carried by phonons below 22 cm⁻¹, and nine tenths below 77, in a spectrum that reaches 395. Half is carried by free paths of over 7.4 nm, in modes that hold 0.39% of the heat capacity. Half is carried by phonons that are faster than 1.5 km/s, and half by those that live longer than 4.4 ps. These medians follow whichever modes still carry the heat, so more scattering can raise them.", "By frequency, in steps of 20 cm⁻¹ from zero, the shares of the heat are 38, 41, 8, 3, 1, 2, 1 and 1%, with 5% above 160. By branch, counted from the lowest at each wavevector, the first 6 carry 25, 28, 25, 4, 2 and 2%, and the other 36 together 14%.", "These are the 8 modes with the largest shares of the heat on this mesh of 567 wavevectors, each with its number of equivalent wavevectors, its frequency, speed and lifetime, and their joint share: branch 3 at q = (1/9, 0, 0), ×2, 21 cm⁻¹, 3.5 km/s, 7.6 ps, 3.3%; branch 3 at q = (0, 0, 1/7), ×2, 21 cm⁻¹, 3.3 km/s, 7.3 ps, 3.2%; branch 3 at q = (0, 1/9, 0), ×2, 15 cm⁻¹, 2.6 km/s, 12 ps, 2.7%; branch 3 at q = (1/9, −1/9, 0), ×2, 23 cm⁻¹, 3.6 km/s, 5.6 ps, 2.7%; branch 2 at q = (0, 1/9, 0), ×2, 10 cm⁻¹, 2.0 km/s, 19 ps, 2.6%; branch 3 at q = (0, 1/9, −1/7), ×2, 25 cm⁻¹, 3.3 km/s, 5.7 ps, 2.4%; branch 1 at q = (0, 1/9, 0), ×2, 8 cm⁻¹, 1.8 km/s, 22 ps, 2.4%; branch 1 at q = (1/9, −1/9, 0), ×2, 9 cm⁻¹, 1.6 km/s, 22 ps, 1.9%. The modes nearest Γ also stand for the longer waves that the mesh misses, so their shares, and those of the lowest frequencies, depend on the mesh. The four-phonon rates are sampled at random, so the lifetime and share of a mode that is scattered mostly that way can be far off.", "It would be 14% higher without four-phonon scattering, the same with one isotope of each element, and the same by relaxation times. Tunnelling between modes gives 53% of it, or 0.22 W/(m K), which is left out of the shares of the heat above. Our own correction for the longest sound waves, which phono3py's mesh samples poorly, gives 9% of the conductivity. In grains of 100 nm, whose walls scatter every phonon, it is 0.39 W/(m K), or 93% as much. That includes 0.22 W/(m K) of tunnelling, which was calculated again with the walls' scattering added to the modes' widths. Of the heat in those grains, tunnelling aside, half is carried below 23 cm⁻¹ and nine tenths below 99, and the lowest three branches carry 76%. With tunnelling, the conductivity within such a grain is 0.42 W/(m K) along a, 0.41 along b and 0.39 along c. Tunnelling isn't calculated again for the mean values without four-phonon scattering and with one isotope of each element, but is held at 0.22 W/(m K).", "By the fitted force constants, the lowest optical mode at Γ is 35 cm⁻¹, with 75% of its kinetic energy on Bi (61% on Bi2 and 14% on Bi1), 13% on S and 12% on As; and the lowest mode of the waves that double the cell, at q = (1/2, 0, 1/2), is 23 cm⁻¹, with 63% of its kinetic energy on Bi (59% on Bi2), 23% on S and 14% on As (10% on As1). Under 40 cm⁻¹ the fit can be off by tens of cm⁻¹, and can hide a weak instability. A mode can be low because its atoms are heavy, so these shares needn't show which atom is held most loosely.", "At 600 K its phonons are strongly damped. Heat then also shifts their frequencies, which is left out, and can change the value by a third or more.", "A separate calculation of its harmonic spectrum, by frozen waves, found no imaginary mode at its own wavevectors."]}, "run_times": {"this_property": ["Drawing of randomly displaced supercells: 3 s on 4 vCPUs (Intel Xeon).", "r²SCAN+rVV10 single point, 112 runs: from 7 s (56 atoms, 2×2×2 k-mesh) to 44 s (70 atoms, 6 k-points) on 16 vCPUs, summing to 29 min.", "r²SCAN+rVV10 single point, 18 runs: from 3 s (56 atoms, 2×2×2 k-mesh) to 4 s (70 atoms, 9 k-points) on one H100 GPU, summing to 63 s.", "r²SCAN+rVV10 single point, 170 runs: from 13 s (42 atoms, 6 k-points) to 5.2 min (56 atoms, 12 k-points) on 4 vCPUs, summing to 2.2 h.", "r²SCAN DFPT permittivity and Born charges with their ground state (14 atoms, 48 k-points, further k-points of its own for the field's response): 74 s on 16 vCPUs (AMD EPYC).", "phono3py and FourPhonon, phonon Boltzmann transport with three-phonon scattering and randomly sampled four-phonon processes, after a fit of force constants to given forces (14 atoms, 567 three-phonon q-points): 19 min on 32 vCPUs (AMD EPYC).", "Together these used 28 vCPU-hours and 63 s of an H100."]}}